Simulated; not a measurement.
{"material": "amorphous Si₉₂H₈ at 2.391 g/cm³", "nominal_atomic_percent": {"H": 8.0, "Si": 92.0}, "how_its_cells_were_made": "Learned potentials (NEPs) cooled 6 melts of about 105 atoms (starting temperature 2000 to 2200 K) at 4.3 to 310 K/ps, at the stated density. Of several coolings of each, the amorphous one of lowest energy was annealed by the learned potential PET-MAD. The amorphous ones were 6 from NEP89. VASP, in r²SCAN+rVV10 without spin, then relaxed each glass's atoms at 0 K. Springs hindered gas molecules from forming while it was hot. The density is an input. So fast a quench leaves far more dangling bonds than a real film has, and the composition may really crystallise or unmix.", "cell": "Number 4 of 6. One cell's values scatter about the glass's.", "atoms_in_the_cell": {"H": 10, "Si": 100}, "structure": {"method": "A learned potential's quench, last relaxed in r²SCAN+rVV10 by our DFT code.", "cubic_cell_side_angstrom": 12.509, "positions_angstrom": {"H": [[0.56, 5.5, 0.8], [11.53, 2.35, 11.15], [0.54, 6.13, 11.47], [11.37, 6.53, 6.78], [3.13, 5.26, 12.47], [10.58, 4.33, 12.21], [1.1, 6.57, 7.97], [11.15, 3.02, 9.06], [11.21, 5.25, 8.24], [0.82, 2.98, 0.55]], "Si": [[3.12, 0.86, 6.45], [4.52, 3.87, 9.84], [1.81, 0.17, 12.51], [2.88, 2.52, 2.86], [5.75, 3.28, 7.82], [10.14, 3.01, 1.57], [11.79, 3.7, 2.99], [9.46, 8.77, 4.69], [0.63, 1.81, 2.7], [2.72, 5.14, 9.14], [11.0, 3.58, 5.24], [10.35, 6.82, 3.88], [4.08, 2.04, 4.79], [5.07, 11.04, 10.49], [1.4, 11.15, 3.98], [7.81, 0.19, 9.94], [3.87, 8.11, 6.96], [12.3, 0.4, 1.02], [0.07, 0.48, 4.47], [6.78, 0.13, 6.83], [5.21, 9.95, 0.01], [11.64, 5.75, 5.53], [11.3, 4.45, 9.48], [1.67, 2.71, 11.84], [10.19, 10.72, 11.83], [5.76, 0.69, 10.97], [3.56, 8.32, 3.33], [6.38, 3.85, 2.78], [3.0, 10.59, 9.59], [6.07, 5.13, 11.42], [9.26, 1.38, 2.9], [3.7, 3.9, 12.17], [2.47, 4.78, 3.29], [4.3, 6.19, 2.91], [7.25, 9.32, 0.88], [7.78, 8.46, 9.98], [6.07, 0.81, 4.74], [12.3, 7.61, 3.02], [0.17, 8.81, 1.11], [2.38, 4.25, 7.04], [10.37, 0.35, 6.8], [2.41, 9.08, 1.46], [2.44, 7.59, 5.22], [3.99, 1.61, 9.89], [1.5, 2.12, 7.55], [4.48, 3.98, 6.02], [0.87, 7.9, 8.62], [5.78, 0.96, 0.72], [3.75, 8.12, 12.37], [7.02, 7.43, 2.11], [4.73, 11.62, 1.6], [5.89, 8.8, 6.07], [9.66, 4.9, 11.14], [7.97, 10.92, 2.29], [7.23, 10.37, 7.1], [4.92, 1.06, 7.86], [8.17, 4.21, 1.33], [7.66, 5.88, 5.65], [8.67, 3.76, 5.49], [2.47, 11.37, 1.82], [0.38, 9.52, 6.98], [4.72, 2.87, 1.47], [0.57, 5.52, 2.28], [9.39, 9.4, 6.95], [9.94, 6.78, 12.46], [7.31, 7.85, 4.46], [2.75, 8.36, 10.19], [12.05, 7.39, 11.87], [11.08, 10.84, 7.72], [2.65, 10.07, 7.37], [4.76, 9.98, 4.49], [0.89, 4.66, 10.58], [7.78, 3.55, 11.62], [9.46, 7.69, 8.56], [7.0, 10.52, 9.36], [12.1, 1.8, 6.33], [8.08, 3.48, 7.73], [9.03, 6.25, 2.01], [5.22, 6.43, 0.79], [1.19, 11.71, 10.47], [1.65, 1.43, 9.8], [6.33, 6.64, 9.62], [4.11, 7.0, 8.94], [9.16, 0.26, 11.78], [11.62, 10.57, 10.0], [10.85, 1.71, 12.3], [7.58, 2.35, 4.03], [8.9, 8.79, 11.92], [6.09, 11.43, 3.43], [3.12, 11.29, 5.5], [5.67, 5.29, 4.54], [11.48, 8.2, 9.78], [10.31, 12.49, 4.42], [1.46, 5.5, 5.3], [10.0, 10.52, 3.27], [8.53, 1.2, 7.98], [0.68, 9.02, 4.73], [11.39, 10.75, 1.35], [7.98, 0.42, 1.23], [7.97, 5.85, 8.06]]}}, "density": {"method": "It's an input.", "g_per_cm3": 2.39}, "pressure": {"method": "The static pressure at that density, in r²SCAN+rVV10 by our DFT code.", "known_error": "It was within 1.5 GPa of VASP's in 19 films. It depends on the quench, and isn't a prediction of a deposited film's stress.", "gpa": 4.8}, "thermal_conductivity": {"method": "Calculated by the harmonic theory of Allen and Feldman, in r²SCAN+rVV10 without spin, by our plane-wave PAW DFT code. That relaxed the cell's atoms again at its volume, to 0.003 eV/Å, and found its force constants by perturbation theory, at 500 eV and the k-point (¼, ¼, ¼). They were interpolated to 4×4×4 wavevectors, with the long-ranged forces of the Born charges. A mode's diffusivity sums its couplings to the others by the heat flux, and we gave that sum's delta function a Gaussian's standard deviation of 1.1 meV, which is four spacings of the lower half of the modes. The modes have Bose–Einstein statistics, and the structure is frozen at every temperature. Anharmonicity, the long free paths of sound waves, any electrons' heat and a film's interfaces are left out.", "known_error": "It failed its check, and can read far too low. For 17 films of silicon nitride, silicon and carbon at room temperature, it gave a median 0.7 of the measured value, and 0.4 to 1.0 for eight in ten. It told them apart no better than one constant does. Hydrogenated silicon came out at a third of the measured value, and a bulk diamond-like carbon at under a tenth. Three carbon films read 0.8 to 1.5 at room temperature, and 0.4 to 0.9 at 100 K.", "cautions": ["Some of these results are doubtful; see the notes after them."], "at_300_k_w_per_m_k": 0.706, "along_x_y_and_z_at_300_k_w_per_m_k": [0.726, 0.66, 0.733], "by_temperature_w_per_m_k": {"100 K": 0.425, "150 K": 0.555, "200 K": 0.631, "250 K": 0.677, "300 K": 0.706, "400 K": 0.739, "500 K": 0.755, "600 K": 0.765}, "notes_on_the_results": {"cautions": ["In this cell, halving or doubling the Gaussian changes the value at 300 K by 11%.", "In this cell, halving or doubling the Gaussian changes the value at 100 K by 16%."]}}, "dielectric_response": {"method": "Perturbation theory in r²SCAN+rVV10 by our DFT code, on a shifted 2×2×2 mesh, with the ions' part from the harmonic modes at Γ. One soft mode can dominate that part in a cell.", "known_error": "These weren't checked against measurements, and defect levels in a quenched cell's gap can inflate them. In 16 cells the electronic constant was a median 7% above that of a method in VASP, and the static one 11%.", "electronic_dielectric_constant": 17.6, "static_dielectric_constant": 19.4, "mean_born_charges_e": {"H": -0.77, "Si": 0.08}}, "run_times": ["r²SCAN+rVV10 relaxation, perturbation theory with a field and Allen–Feldman sums in our DFT code (110 atoms): 1,916 s on 16 vCPUs (AMD EPYC)."]}